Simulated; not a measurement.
{"formula": "Sr2Cu4GaSn3", "space_group": "P-4m2", "property": "orbital make-up of the electronic states", "method": {"name": "r²SCAN, with Löwdin's projections of the states", "program": "our DFT code", "known_error": "In our tests on 61 crystals, our DFT code and VASP agreed within 0.05 eV on a centre and 1 point on a share nine times in ten, but another choice of orbitals often changes a share by 10 to 60% of itself, and typically moves a centre by 0.1 eV, or by 0.3 for an early metal's d and 0.7 for a metal's p."}, "notes": ["Our DFT code projects the states on free atoms' orbitals, made orthogonal by Löwdin's method, and our own script averages over energy, so counts and shares are approximate.", "A shell's centre is the mean energy of the middle 80% of its filled states, over all its element's atoms, and its marks are the means around their 10% and 90% points. Its count includes its share of the bonds, so a formally empty shell has one too.", "Energies are from the Fermi level, and states are counted down to −12 eV, or −17 for Ga 4s, Ga 4p, Sn 5s and Sn 5p. A shell may have gaps between its marks, so its centre is a mean and needn't be a level. Weight in a distant band can pull a mark far out, and the centre too.", "Densities of states are of both spins, and are converged to about 5%, except beside narrow peaks and in dips. Those at the Fermi level are averaged over about 0.1 eV, so beside a steep edge they take in its tail.", "The rest of the states lies in shells that aren't named, such as most elements' outer s, or in no orbital, as between the atoms. Most metals' empty p shells aren't projected on, so their neighbours' counts and shares take in part of that weight.", "The empty d shell of Sr is projected on for the shares, and not for the counts.", "The d shell of Sr is wide enough to take in part of the neighbours' states, so its weight at the Fermi level can be too high.", "These states are calculated without spin–orbit coupling, which would split Sn 5p."], "values": {"filled_shells": {"Cu 3d": {"electrons_per_atom": 9.7, "centre_eV": -3.18, "lower_mark_eV": -3.8, "upper_mark_eV": -2.4}, "Ga 4s": {"electrons_per_atom": 1.5, "centre_eV": -5.93, "lower_mark_eV": -9.0, "upper_mark_eV": -1.6}, "Ga 4p": {"electrons_per_atom": 2.5, "centre_eV": -2.67, "lower_mark_eV": -7.3, "upper_mark_eV": -0.4}, "Sn 5s": {"electrons_per_atom": 1.6, "centre_eV": -7.46, "lower_mark_eV": -9.2, "upper_mark_eV": -2.5}, "Sn 5p": {"electrons_per_atom": 3.4, "centre_eV": -2.53, "lower_mark_eV": -5.1, "upper_mark_eV": -0.5}}, "states_at_the_fermi_level_per_eV_per_atom": 0.41, "mean_states_per_eV_per_atom_in_ranges_from_the_fermi_level": {"−1.5 to 0 eV": 0.49, "−0.3 to 0 eV": 0.43, "0 to 0.3 eV": 0.37, "0 to 1.5 eV": 0.31}, "shares_at_the_fermi_level_percent": {"Sn 5p": 40, "Sr 4d": 21, "Cu 3d": 12, "Ga 4p": 11, "Sn 5s": 3, "Ga 4s": 2, "the rest": 9}, "states_at_the_fermi_level_per_eV_per_atom_of_its_element": {"Sr 4d": 0.44, "Cu 3d": 0.13, "Ga 4s": 0.1, "Ga 4p": 0.47, "Sn 5s": 0.045, "Sn 5p": 0.56}}, "structure": {"cell": {"a": 4.453, "c": 10.7}, "sites": [["Sr", "2g", 0, 0.5, 0.2483], ["Cu", "1a", 0, 0, 0], ["Cu", "1b", 0.5, 0.5, 0], ["Cu", "2g", 0, 0.5, 0.6268], ["Ga", "1c", 0.5, 0.5, 0.5], ["Sn", "1d", 0, 0, 0.5], ["Sn", "2g", 0, 0.5, 0.8724]], "relaxed_in": "r²SCAN", "starting_structure": "a calculated one from the Alexandria database"}, "ground_state": {"method": "r²SCAN", "program": "our DFT code", "energy_above_hull_meV_per_atom": 42, "magnetic_order": "none"}, "notes_on_the_results": {"notes": ["Within 1.5 eV of the Fermi level the density of states, per eV and atom and averaged over about 0.1 eV, is highest (0.57) at −1.05 eV. Within 1.5 eV of the Fermi level it is lowest (0.14) at the upper end of that range."]}, "run_times": {"this_property": ["Our DFT code, r²SCAN single point with density of states, 2 runs (10 atoms, 256 k-points, 1,350-point k-mesh for the density of states): 37 to 41 s each on 16 vCPUs (AMD EPYC).", "Of these, the runs added for the analysis of the shells (methods run: r²SCAN) used 9.9 vCPU-minutes.", "Of these, the runs added for the analysis of the Fermi level (methods run: r²SCAN) used 11 vCPU-minutes.", "A calculation may also rest on runs that weren't added for it."]}}